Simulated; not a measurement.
{"formula": "AgSbS2", "space_group": "C2/c", "property": "infrared spectrum", "method": {"name": "r²SCAN, from the harmonic vibrations at Γ and the Born charges", "program": "dft", "known_error": "In our tests of r²SCAN on 200 measured infrared and Raman lines of 41 crystals, half of the frequencies were within 1.6% and nine in ten within 7%, soft ones worst, but no intensity was compared with a measurement."}, "notes": ["By symmetry, the optical modes are 10Ag + 11Bg, seen in Raman spectra alone; and 12Au + 12Bu, seen in infrared spectra alone.", "Only a few kinds of bond are examined in naming a mode's motion, so it may also stretch others.", "The lines are at their harmonic, transverse frequencies. Stability away from Γ wasn't calculated. Intensities are areas, averaged over directions and for a mole of the formula as it's written. A relative one has the largest as 100, and is null where symmetry forbids the line. Brackets give the direction of the field that is absorbed. Only the main shares of the kinetic energy are given.", "The values leave out spin–orbit coupling.", "The remaining notes are on the crystal's structure and ground state.", "r²SCAN puts Cu's and Ag's filled d levels too high, so such a compound's gap is typically 0.6 to 1.1 eV too narrow, and can close."], "caution": "Some of these results are doubtful; see the notes after them.", "values": {"infrared_active_lines": 24, "strongest_line_cm-1": 278, "its_intensity_km_per_mol": 288, "total_intensity_km_per_mol": 1158, "highest_polar_longitudinal_frequency_cm-1": 336, "lines": [{"frequency_cm-1": 29, "symmetry": "Ag", "relative_intensity": null, "raman_active": true, "kinetic_energy": "Ag 55%, Sb 29%, S 15%"}, {"frequency_cm-1": 31, "symmetry": "Bg", "relative_intensity": null, "raman_active": true, "kinetic_energy": "Sb 46%, Ag 36%, S 18%"}, {"frequency_cm-1": 32, "symmetry": "Bu (⊥ b)", "relative_intensity": 2, "raman_active": false, "kinetic_energy": "Ag 82%"}, {"frequency_cm-1": 41, "symmetry": "Au (∥ b)", "relative_intensity": 0, "raman_active": false, "kinetic_energy": "Ag 82%"}, {"frequency_cm-1": 44, "symmetry": "Au (∥ b)", "relative_intensity": 0, "raman_active": false, "kinetic_energy": "Ag 85%"}, {"frequency_cm-1": 45, "symmetry": "Bu (⊥ b)", "relative_intensity": 2, "raman_active": false, "kinetic_energy": "Ag 82%"}, {"frequency_cm-1": 49, "symmetry": "Au (∥ b)", "relative_intensity": 0, "raman_active": false, "kinetic_energy": "Ag 82%"}, {"frequency_cm-1": 52, "symmetry": "Bg", "relative_intensity": null, "raman_active": true, "kinetic_energy": "Ag 84%"}, {"frequency_cm-1": 57, "symmetry": "Bu (⊥ b)", "relative_intensity": 4, "raman_active": false, "kinetic_energy": "Ag 70%, Sb 24%"}, {"frequency_cm-1": 60, "symmetry": "Ag", "relative_intensity": null, "raman_active": true, "kinetic_energy": "Sb 56%, Ag 29%"}, {"frequency_cm-1": 60, "symmetry": "Bg", "relative_intensity": null, "raman_active": true, "kinetic_energy": "Sb 80%, S 19%"}, {"frequency_cm-1": 69, "symmetry": "Bu (⊥ b)", "relative_intensity": 3, "raman_active": false, "kinetic_energy": "Ag 79%"}, {"frequency_cm-1": 69, "symmetry": "Ag", "relative_intensity": null, "raman_active": true, "kinetic_energy": "Sb 76%"}, {"frequency_cm-1": 69, "symmetry": "Au (∥ b)", "relative_intensity": 0, "raman_active": false, "kinetic_energy": "Sb 41%, Ag 41%, S 18%"}, {"frequency_cm-1": 80, "symmetry": "Bg", "relative_intensity": null, "raman_active": true, "kinetic_energy": "Ag 50%, Sb 28%, S 23%"}, {"frequency_cm-1": 96, "symmetry": "Au (∥ b)", "relative_intensity": 5, "raman_active": false, "kinetic_energy": "Sb 51%, Ag 33%, S 16%"}, {"frequency_cm-1": 97, "symmetry": "Bu (⊥ b)", "relative_intensity": 1, "raman_active": false, "kinetic_energy": "Sb 68%, Ag 16%, S 16%"}, {"frequency_cm-1": 104, "symmetry": "Bg", "relative_intensity": null, "raman_active": true, "kinetic_energy": "Sb 81%, S 17%"}, {"frequency_cm-1": 105, "symmetry": "Bu (⊥ b)", "relative_intensity": 4, "raman_active": false, "kinetic_energy": "Ag 39%, Sb 36%, S 25%"}, {"frequency_cm-1": 112, "symmetry": "Au (∥ b)", "relative_intensity": 1, "raman_active": false, "kinetic_energy": "Sb 72%, S 20%"}, {"frequency_cm-1": 115, "symmetry": "Ag", "relative_intensity": null, "raman_active": true, "kinetic_energy": "Sb 83%, S 17%"}, {"frequency_cm-1": 172, "symmetry": "Ag", "relative_intensity": null, "raman_active": true, "kinetic_energy": "S 95%"}, {"frequency_cm-1": 174, "symmetry": "Bu (⊥ b)", "relative_intensity": 83, "raman_active": false, "kinetic_energy": "S 71%, Ag 20%", "motion": "stretches Ag–S"}, {"frequency_cm-1": 178, "symmetry": "Bg", "relative_intensity": null, "raman_active": true, "kinetic_energy": "S 76%, Ag 19%", "motion": "stretches Ag–S"}, {"frequency_cm-1": 186, "symmetry": "Au (∥ b)", "relative_intensity": 0, "raman_active": false, "kinetic_energy": "S 88%", "motion": "stretches Ag–S"}, {"frequency_cm-1": 190, "symmetry": "Ag", "relative_intensity": null, "raman_active": true, "kinetic_energy": "S 82%, Sb 16%", "motion": "stretches Ag–S"}, {"frequency_cm-1": 193, "symmetry": "Au (∥ b)", "relative_intensity": 35, "raman_active": false, "kinetic_energy": "S 87%", "motion": "stretches Ag–S"}, {"frequency_cm-1": 193, "symmetry": "Bg", "relative_intensity": null, "raman_active": true, "kinetic_energy": "S 94%", "motion": "stretches Ag–S"}, {"frequency_cm-1": 201, "symmetry": "Bu (⊥ b)", "relative_intensity": 12, "raman_active": false, "kinetic_energy": "S 88%", "motion": "stretches Ag–S"}, {"frequency_cm-1": 255, "symmetry": "Ag", "relative_intensity": null, "raman_active": true, "kinetic_energy": "S 94%", "motion": "stretches Sb–S and Ag–S"}, {"frequency_cm-1": 257, "symmetry": "Au (∥ b)", "relative_intensity": 67, "raman_active": false, "kinetic_energy": "S 90%", "motion": "stretches Sb–S"}, {"frequency_cm-1": 258, "symmetry": "Bg", "relative_intensity": null, "raman_active": true, "kinetic_energy": "S 86%"}, {"frequency_cm-1": 268, "symmetry": "Ag", "relative_intensity": null, "raman_active": true, "kinetic_energy": "S 94%", "motion": "stretches Sb–S and Ag–S"}, {"frequency_cm-1": 271, "symmetry": "Bu (⊥ b)", "relative_intensity": 30, "raman_active": false, "kinetic_energy": "S 81%, Sb 19%", "motion": "stretches Sb–S"}, {"frequency_cm-1": 277, "symmetry": "Ag", "relative_intensity": null, "raman_active": true, "kinetic_energy": "S 86%", "motion": "stretches Sb–S"}, {"frequency_cm-1": 278, "symmetry": "Au (∥ b)", "relative_intensity": 0, "raman_active": false, "kinetic_energy": "S 85%", "motion": "stretches Sb–S"}, {"frequency_cm-1": 278, "symmetry": "Bu (⊥ b)", "relative_intensity": 100, "raman_active": false, "kinetic_energy": "S 83%", "motion": "stretches Sb–S"}, {"frequency_cm-1": 281, "symmetry": "Bg", "relative_intensity": null, "raman_active": true, "kinetic_energy": "S 86%", "motion": "stretches Ag–S and Sb–S"}, {"frequency_cm-1": 296, "symmetry": "Au (∥ b)", "relative_intensity": 15, "raman_active": false, "kinetic_energy": "S 78%", "motion": "stretches Ag–S"}, {"frequency_cm-1": 300, "symmetry": "Bu (⊥ b)", "relative_intensity": 12, "raman_active": false, "kinetic_energy": "S 75%, Ag 16%", "motion": "stretches Ag–S"}, {"frequency_cm-1": 305, "symmetry": "Bg", "relative_intensity": null, "raman_active": true, "kinetic_energy": "S 85%", "motion": "stretches Sb–S"}, {"frequency_cm-1": 312, "symmetry": "Ag", "relative_intensity": null, "raman_active": true, "kinetic_energy": "S 89%", "motion": "stretches Sb–S"}, {"frequency_cm-1": 317, "symmetry": "Bg", "relative_intensity": null, "raman_active": true, "kinetic_energy": "S 87%", "motion": "stretches Sb–S"}, {"frequency_cm-1": 321, "symmetry": "Au (∥ b)", "relative_intensity": 5, "raman_active": false, "kinetic_energy": "S 82%", "motion": "stretches Ag–S and Sb–S"}, {"frequency_cm-1": 325, "symmetry": "Bu (⊥ b)", "relative_intensity": 20, "raman_active": false, "kinetic_energy": "S 84%", "motion": "stretches Sb–S and Ag–S"}]}, "structure": {"cell": {"a": 12.796, "b": 4.627, "c": 13.274, "beta": 98.65}, "sites": [["Ag", "4a", 0, 0, 0], ["Ag", "4e", 0, 0.4918, 0.25], ["Sb", "8f", 0.2451, 0.0244, 0.8722], ["S", "8f", 0.1087, 0.3075, 0.4142], ["S", "8f", 0.1439, 0.1522, 0.699]], "relaxed_in": "r²SCAN", "starting_structure": "a measured one from the Crystallography Open Database"}, "ground_state": {"method": "r²SCAN", "program": "dft", "energy_above_hull_meV_per_atom": 0, "magnetic_order": "none"}, "notes_on_the_results": {"notes": ["The second strongest line, at 174 cm⁻¹, is 83% as strong as the strongest, so a small error could make them change places.", "The Born charges, as means over directions and each element's atoms, are 0.97 for Ag, 3.10 for Sb and −2.03 for S. A line's dipole needn't follow from the mean Born charges, since their principal values run from 0.38 to 1.42 for Ag, from 1.98 to 4.40 for Sb and from −3.34 to −1.28 for S.", "The remaining notes are on the crystal's structure and ground state.", "Learned potentials relaxed some other structures of this formula and put them higher, and DFT didn't calculate them, so one may still be lower."]}, "run_times": {"this_property": ["r²SCAN DFPT Γ-point phonons, permittivity and Born charges with their ground state (16 atoms, 40 k-points, further k-points of its own for the field's response): 3.3 min on 16 vCPUs (AMD EPYC)."]}}